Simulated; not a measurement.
{"formula": "Cs2NaBiF6", "space_group": "Fm-3m", "property": "surface energy and band edges", "of": {"face": "(1 0 0)", "terminations": ["Cs2F2, with NaBiF4 at 2.29 Å beneath it as cut", "NaBiF4, with Cs2F2 at 2.29 Å beneath it as cut"]}, "method": {"name": "r²SCAN on a slab, with HSE06 for the band edges that are marked so", "program": "dft", "known_error": "In our tests on ten faces, ionisation energies were on average 0.4 eV off in HSE06 and 0.8 in r²SCAN, and up to 1.1 and 1.7 too low (MgO), and seven faces' affinities 0.3 and 0.4 eV off on average, and up to 0.9 and 1.2; the surface energy is untested."}, "notes": ["The cut breaks 19.1 Cs–F (3.24 Å), 2.4 Bi–F (2.27 Å) and 2.4 Na–F (2.31 Å) bonds per nm², for the two new faces together.", "The slab's two sides differ, so its energy and stress are their means, and any pair of numbers is in the order of the terminations.", "The slab is bare and stoichiometric. A learned potential (PET-OMat) chose its cut and starting positions, from which r²SCAN relaxed it, with its middle held. A reconstruction may have been missed.", "The remaining notes are on the crystal's structure and ground state.", "Without spin–orbit coupling, the gap in r²SCAN of a compound of Pb, Bi or Po can be far wider than the real one, as it is in PbTe and Bi₂Te₃.", "With spin–orbit coupling a gap in r²SCAN is usually too narrow, so it needn't be nearer the real one than the gap without."], "values": {"mean_surface_energy_J_per_m2": 0.28, "ionisation_energy_eV": [5.5, 5.87], "electron_affinity_eV": [-0.06, 0.31], "ionisation_energy_hse06_eV": [6.18, 6.48], "electron_affinity_hse06_eV": [-0.27, 0.02], "mean_tensile_surface_stress_averaged_over_directions_N_per_m": 0.8, "outer_atoms_move_out_from_slab_middle_A": [{"F": 0.01, "Cs": -0.08}, {"Bi": 0.21, "Na": -0.13, "F": -0.16}]}, "structure": {"cell": {"a": 9.154}, "sites": [["Cs", "8c", 0.25, 0.25, 0.25], ["Na", "4a", 0, 0, 0], ["Bi", "4b", 0.5, 0.5, 0.5], ["F", "24e", 0.2524, 0, 0]], "relaxed_in": "r²SCAN", "starting_structure": "a measured one from the Crystallography Open Database", "slab": {"atoms": 50, "thickness_A": 22.9, "surface_cell": {"a": 6.47, "b": 6.47, "gamma": 90.0}}}, "ground_state": {"method": "r²SCAN", "program": "dft", "energy_above_hull_meV_per_atom": 0, "magnetic_order": "none"}, "notes_on_the_results": {"notes": ["The values leave out spin–orbit coupling, which takes the crystal's gap from 5.56 to 4.33 eV, and can move both band edges.", "Another cut of this face gives 0.35 J/m²."]}, "run_times": {"this_property": ["The learned potential PET-OMat, first guess at the structure, which DFT may not use (10 atoms): 7 s on 4 vCPUs (Intel Xeon).", "The learned potential PET-OMat, screening and relaxations of candidate slabs, 3 runs (at most 128 atoms): from 69 s (1 face) to 4.9 min (8 faces) on 16 vCPUs (AMD EPYC), summing to 8.2 min.", "r²SCAN single point, 8 runs (cell with vacuum): from 20 s (40 atoms, 12 k-points) to 45 s (60 atoms, 12 k-points) on 16 vCPUs, summing to 4.4 min.", "r²SCAN single point, 8 runs: from 7 s (10 atoms, 96 k-points) to 69 s (30 atoms, 16 k-points, cell with vacuum) on 4 vCPUs (Intel Xeon), summing to 4.1 min.", "r²SCAN relaxation in a fixed cell, 8 runs (cell with vacuum): from 10 s (30 atoms, 9 k-points, 5 steps) to 92 s (40 atoms, 6 k-points, 6 steps) on 16 vCPUs, summing to 6.0 min.", "r²SCAN single point with band energies, 4 runs (cell with vacuum): from 48 s (50 atoms, 16 k-points, bands at 16 k-points) to 96 s (80 atoms, 8 k-points, bands at 14 k-points) on 16 vCPUs (Intel Xeon), summing to 4.5 min.", "r²SCAN single point with band energies, 2 runs (10 atoms, bands at 1 k-point): 3 s (3×3×3 k-mesh) and 4 s (4×4×4 k-mesh) on 4 vCPUs (Intel Xeon).", "HSE06 single point with band energies (10 atoms, 3×3×3 k-mesh, bands at 3 k-points): 13 s on 16 vCPUs (Intel Xeon).", "HSE06 single point, 4 runs (4 k-points, cell with vacuum): from 18 s (30 atoms) to 1.8 min (60 atoms) on 16 vCPUs, summing to 3.2 min.", "Together these used 7.4 vCPU-hours.", "These runs were for 4 cuts of its faces together."]}}